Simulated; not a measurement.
{"formula": "BaFe2Se4", "space_group": "I4/m", "property": "relaxed structure and formation energy", "method": {"name": "r²SCAN", "program": "dft", "known_error": "On compounds other than oxides and halides in our tests, it missed measured formation enthalpies by 0.06 eV per atom and volumes by 1.6% on average. Its competing phases and elements may have used any of our builds. Put on one zero, their energies agreed within 0.13 meV per atom in nine of ten, but about one magnetic run in fifty ended in another state."}, "notes": ["The hull is built from a list of measured and predicted phases of these elements, in the same method. Most of those were relaxed by a learned potential and then loosely by DFT, which in a few left the potential's cell as it was.", "In our tests the cohesive energies of 22 transition metals missed by 0.4 eV per atom on average, and a compound carries its elements' errors in proportion.", "The formation energy is relative to bcc Ba, ferromagnetic bcc Fe and trigonal Se.", "A real form can lie above another if it is made at high pressure or temperature. DFT can also misrank two forms, as r²SCAN puts rutile above anatase, and hcp Co above bcc.", "r²SCAN can choose the wrong magnetic order, or give one to a crystal that really has none."], "caution": "Some of these results are doubtful; see the notes after them.", "values": {"formation_energy_eV_per_atom": -1.02, "energy_above_hull_meV_per_atom": 14, "cohesive_energy_eV_per_atom": 4.09, "band_gap_eV": 1.1, "gap_is_direct": false, "least_direct_gap_eV": 1.35, "density_g_per_cm3": 5.14, "volume_Å3_per_atom": 26.09, "magnetic_order": "antiferromagnetic", "kind_of_order_is_decided_in_this_method": true, "net_moment_μB_per_formula_unit": 0.0, "dimensions_of_bonding": 3, "is_polar": false, "nearest_neighbours_Å": {"Fe–Se": 2.35, "Ba–Se": 3.44}, "neighbours": {"Ba": "12 Se (4 at 3.44 and 8 at 3.84 Å) [BaSe₁₂ cuboctahedron]", "Fe": "4 Se at 2.35 Å and 2 Fe at 2.79 Å [FeSe₄ tetrahedron]", "Se": "2 Fe at 2.35 Å (73° apart) and 3 Ba (1 at 3.44 and 2 at 3.84 Å)"}, "lowest_mixture_of_other_formulas": [{"formula": "Ba4Fe3Se10", "space_group": "P2_1/c", "share_of_atoms": 0.528, "formation_energy_eV_per_atom": -1.334, "structure_is_from": "the Materials Project"}, {"formula": "Fe4Se5", "space_group": "P4/n", "share_of_atoms": 0.391, "formation_energy_eV_per_atom": -0.429, "structure_is_from": "our own calculations"}, {"formula": "Ba3Fe3Se7", "space_group": "P6_3mc", "share_of_atoms": 0.081, "formation_energy_eV_per_atom": -1.361, "structure_is_from": "the Materials Project"}], "energy_above_that_mixture_meV_per_atom": -38}, "structure": {"cell": {"a": 8.091, "c": 5.58}, "sites": [["Ba", "2a", 0, 0, 0], ["Fe", "4d", 0, 0.5, 0.25], ["Se", "8h", 0.1987, 0.3761, 0]], "relaxed_in": "r²SCAN", "before_relaxation": {"source": "a calculated one from the Materials Project", "space_group": "I4/m", "cell": {"a": 7.953, "c": 5.283}, "sites": [["Ba", "2a", 0, 0, 0], ["Fe", "4d", 0, 0.5, 0.25], ["Se", "8h", 0.1996, 0.38, 0]]}}, "measured": ["The measured magnetic order is antiferromagnetic, with canted moments, at 2 K, by neutron diffraction, on a powder (Liu et al., arXiv:2008.08809, 2020).", "The measured ordered moment of its Fe atoms is 2.09 μB, at 2 K, by neutron diffraction, on a powder (Liu et al., arXiv:2008.08809, 2020).", "A real order can be non-collinear, or repeat over a longer distance than any of the few arrangements that are calculated.", "An ordered moment that is measured by neutrons includes the orbital part, and in an antiferromagnet is lowered by zero-point fluctuations of the spins, while a calculated one is the spin within a sphere."], "notes_on_the_results": {"notes": ["A learned potential took the relaxation's first steps, and DFT finished it. Its relaxation looked for no distortion of lower symmetry, except any that an order of spins or orbitals brings. A separate calculation of its harmonic phonons, in the same method, gave an imaginary mode. That may mean that the crystal would distort at 0 K, but in a metal or a magnet it can also be only an error of that calculation. These values are for the structure as given.", "Through its 12 Se, Ba shares faces with 2 Ba, edges with 8 Ba and 8 Fe, and corners with 8 Fe. Through its 4 Se, Fe shares edges with 4 Ba and 2 Fe, and corners with 4 Ba.", "The crystal lies 14 meV per atom above another structure of this formula, one from our own calculations in space group Cccm. That structure has a formation energy of −1.034 eV per atom and 28.1 Å³ per atom, and is listed with 14 atoms in its primitive cell. On its own mesh of k-points, that structure's gap is 1.3 eV in r²SCAN (a full calculation may find another magnetic order, and a gap that differs by about 1 eV).", "The relaxed crystal is itself among the listed phases, one from the Materials Project, and the Materials Project or the COD lists a sample in its space group.", "The band gap is indirect, from a point near k = (0.53, 0.21, 0.49) to the zone-boundary point k = (0.5, 0.5, 0). The least direct gap lies at the zone-boundary point k = (0.5, 0, 0.5). Here k is in the reciprocal axes of the conventional cell.", "Without a U, the gap in r²SCAN of a compound with moments on an open d shell can be several times too narrow."]}, "run_times": {"relaxation_and_ground_state": ["r²SCAN single point, 9 runs (7 atoms): from 6 s (45 k-points, spin-polarised) to 20 s (256 k-points, spin-polarised) on 4 vCPUs (AMD EPYC), summing to 2.1 min.", "r²SCAN single point, 17 runs (spin-polarised): from 8 s (14 atoms, 128 k-points, light settings) to 25 s (28 atoms, 64 k-points, light settings) on 16 vCPUs (AMD EPYC), summing to 4.2 min.", "r²SCAN relaxation, 5 runs (spin-polarised): from 9 s (7 atoms, 256 k-points, 5 steps) to 41 s (28 atoms, 64 k-points, 6 steps) on 16 vCPUs (AMD EPYC), summing to 85 s.", "r²SCAN single point (7 atoms, 45 k-points, spin-polarised): 10 s on 4 vCPUs (AMD EPYC).", "r²SCAN relaxation (7 atoms, 256 k-points, spin-polarised, 6 steps): 62 s on 16 vCPUs (AMD EPYC).", "r²SCAN single point with band energies, 2 runs (7 atoms, 256 k-points, spin-polarised): 18 s (bands at 62 k-points) and 23 s (bands at 69 k-points) on 16 vCPUs (AMD EPYC).", "r²SCAN single point with band energies, 2 runs (7 atoms, 256 k-points, spin-polarised): 24 s (bands at 15 k-points) and 40 s (bands at 30 k-points) on 4 vCPUs (AMD EPYC).", "Together these used 2.2 vCPU-hours."]}}